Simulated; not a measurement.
{"formula": "TiVGeC", "space_group": "P-6m2", "property": "orbital make-up of the electronic states", "method": {"name": "r²SCAN, with Löwdin's projections of the states", "program": "our DFT code", "known_error": "In our tests on 61 crystals, our DFT code and VASP agreed within 0.05 eV on a centre and 1 point on a share nine times in ten, but another choice of orbitals often changes a share by 10 to 60% of itself, and typically moves a centre by 0.1 eV, or by 0.3 for an early metal's d and 0.7 for a metal's p."}, "notes": ["Our DFT code projects the states on free atoms' orbitals, made orthogonal by Löwdin's method, and our own script averages over energy, so counts and shares are approximate.", "A shell's centre is the mean energy of the middle 80% of its filled states, over all its element's atoms, and its marks are the means around their 10% and 90% points. Its count includes its share of the bonds, so a formally empty shell has one too.", "Energies are from the Fermi level, and states are counted down to −17 eV. A shell may have gaps between its marks, so its centre is a mean and needn't be a level. Weight in a distant band can pull a mark far out, and the centre too.", "Densities of states are of both spins, and are converged to about 5%, except beside narrow peaks and in dips. Those at the Fermi level are averaged over about 0.1 eV, so beside a steep edge they take in its tail.", "The rest of the states lies in shells that aren't named, such as most elements' outer s, or in no orbital, as between the atoms. Most metals' empty p shells aren't projected on, so their neighbours' counts and shares take in part of that weight."], "caution": "The crystal's structure or ground state is in some doubt; see the notes after the results.", "values": {"filled_shells": {"Ti 3d": {"electrons_per_atom": 2.9, "centre_eV": -2.77, "lower_mark_eV": null, "upper_mark_eV": -0.4}, "V 3d": {"electrons_per_atom": 3.9, "centre_eV": -2.64, "lower_mark_eV": -6.5, "upper_mark_eV": -0.4}, "Ge 4s": {"electrons_per_atom": 1.5, "centre_eV": -8.94, "lower_mark_eV": -11.3, "upper_mark_eV": -4.8}, "Ge 4p": {"electrons_per_atom": 2.9, "centre_eV": -3.52, "lower_mark_eV": null, "upper_mark_eV": -1.5}, "C 2p": {"electrons_per_atom": 3.3, "centre_eV": -4.14, "lower_mark_eV": -5.6, "upper_mark_eV": -2.9}}, "states_at_the_fermi_level_per_eV_per_atom": 0.49, "mean_states_per_eV_per_atom_in_ranges_from_the_fermi_level": {"−1.5 to 0 eV": 0.4, "−0.3 to 0 eV": 0.52, "0 to 0.3 eV": 0.5, "0 to 1.5 eV": 0.68}, "shares_at_the_fermi_level_percent": {"V 3d": 46, "Ti 3d": 35, "Ge 4p": 11, "C 2p": 3, "Ge 4s": 1, "the rest": 3}, "states_at_the_fermi_level_per_eV_per_atom_of_its_element": {"Ti 3d": 0.69, "V 3d": 0.91, "Ge 4s": 0.02, "Ge 4p": 0.22, "C 2p": 0.065}}, "structure": {"cell": {"a": 3.038, "c": 12.506}, "sites": [["Ti", "2g", 0, 0, 0.3337], ["V", "2h", "1/3", "2/3", 0.1549], ["Ge", "1a", 0, 0, 0], ["Ge", "1d", "1/3", "2/3", 0.5], ["C", "2i", "2/3", "1/3", 0.2403]], "relaxed_in": "r²SCAN", "starting_structure": "a calculated one from the Open Quantum Materials Database"}, "ground_state": {"method": "r²SCAN", "program": "our DFT code", "energy_above_hull_meV_per_atom": 15, "magnetic_order": "antiferromagnetic"}, "notes_on_the_results": {"notes": ["Part of Ti 3d lies far down, among the s bands, which pull its lower mark down to −7.4 eV, so that isn't given as a value.", "Part of Ge 4p lies far down, among the s bands, which pull its lower mark down to −7.9 eV, so that isn't given as a value.", "Within 1.5 eV of the Fermi level the density of states, per eV and atom and averaged over about 0.1 eV, is highest (0.94) at +1.00 eV. Within 1.5 eV of the Fermi level it is lowest (0.29) at −1.20 eV.", "The remaining notes are on the crystal's structure and ground state.", "DFT often gives a metal weak moments that the real one lacks, so this one's may not be real."]}, "run_times": {"this_property": ["Our DFT code, r²SCAN single point with density of states (16 atoms, 507 k-points, 1,875-point k-mesh for the density of states, spin-polarised): 50 s on 16 vCPUs (AMD EPYC)."]}}